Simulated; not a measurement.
{"formula": "MgInAlS4", "space_group": "I-4", "property": "relaxed structure and formation energy", "method": {"name": "r²SCAN", "program": "dft", "known_error": "On compounds other than oxides and halides in our tests, it missed measured formation enthalpies by 0.06 eV per atom and volumes by 1.6% on average. Its competing phases and elements may have used any of our builds. Put on one zero, their energies agreed within 0.13 meV per atom in nine of ten, but about one magnetic run in fifty ended in another state."}, "notes": ["A learned potential took the relaxation's first steps, and DFT finished it. No distortion of lower symmetry was looked for, except any that an order of spins or orbitals brings, so the crystal may be unstable against one.", "The hull is built from a list of measured and predicted phases of these elements, in the same method. Most of those were relaxed by a learned potential and then loosely by DFT, which in a few left the potential's cell as it was.", "Our list of phases has no other structure of this formula, so none was compared.", "The gap in r²SCAN is typically 20 to 30% too narrow, by our tests."], "values": {"formation_energy_eV_per_atom": -1.208, "energy_above_hull_meV_per_atom": 15, "cohesive_energy_eV_per_atom": 4.0, "band_gap_eV": 2.99, "gap_is_direct": false, "least_direct_gap_eV": 3.17, "density_g_per_cm3": 2.9, "volume_Å3_per_atom": 24.07, "magnetic_order": "none", "dimensions_of_bonding": 3, "is_polar": false, "nearest_neighbours_Å": {"Al–S": 2.25, "Mg–S": 2.46, "In–S": 2.48}, "neighbours": {"Mg": "4 S at 2.46 Å [MgS₄ tetrahedron]", "In": "4 S at 2.48 Å [InS₄ tetrahedron]", "Al": "4 S at 2.25 Å [AlS₄ tetrahedron, angles 106 to 118°]", "S": "1 Al at 2.25 Å, 1 Mg at 2.46 Å and 1 In at 2.48 Å"}, "shortest_distances_of_other_pairs_Å": {"Mg–Al": 3.85, "In–Al": 3.85}, "lowest_mixture_of_other_formulas": [{"formula": "MgAl2S4", "space_group": "Pnma", "share_of_atoms": 0.5, "formation_energy_eV_per_atom": -1.401, "structure_is_from": "the Materials Project"}, {"formula": "MgIn2S4", "space_group": "Fd-3m", "share_of_atoms": 0.5, "formation_energy_eV_per_atom": -1.046, "structure_is_from": "the Materials Project"}], "energy_above_that_mixture_meV_per_atom": 15}, "structure": {"cell": {"a": 5.716, "c": 10.312}, "sites": [["Mg", "2a", 0, 0, 0], ["In", "2b", 0, 0, 0.5], ["Al", "2c", 0, 0.5, 0.25], ["S", "8g", 0.2371, 0.2599, 0.1368]], "relaxed_in": "r²SCAN", "before_relaxation": {"source": "a calculated one, made by putting other elements into a structure from the Materials Project or the Crystallography Open Database and relaxing it with the learned potential PET-OMat", "space_group": "I-4", "cell": {"a": 5.779, "c": 10.357}, "sites": [["Mg", "2a", 0, 0, 0], ["In", "2b", 0, 0, 0.5], ["Al", "2c", 0, 0.5, 0.25], ["S", "8g", 0.2357, 0.2611, 0.1367]]}}, "notes_on_the_results": {"notes": ["Through its 4 S, Mg shares corners with 4 In and 4 Al. Through its 4 S, In shares corners with 4 Mg and 4 Al. Through its 4 S, Al shares corners with 4 Mg and 4 In.", "The formation energy is relative to hcp Mg, tetragonal In, fcc Al and orthorhombic S₈.", "No moments survive from a start with parallel spins.", "The band gap is indirect, from a point near k = (0.51, 0.07, 0.03) to Γ. The least direct gap lies at Γ. Here k is in the reciprocal axes of the conventional cell."]}, "run_times": {"relaxation_and_ground_state": ["r²SCAN single point, 2 runs (7 atoms): 7 s (4×4×4 k-mesh, spin-polarised) and 10 s (245 k-points) on 4 vCPUs (AMD EPYC).", "r²SCAN relaxation (7 atoms, 4×4×4 k-mesh, 4 steps): 8 s on 4 vCPUs (AMD EPYC).", "r²SCAN single point with band energies, 3 runs (7 atoms, 4×4×4 k-mesh): from 7 s (bands at 15 k-points) to 9 s (bands at 23 k-points) on 4 vCPUs (AMD EPYC), summing to 25 s.", "Together these used 3.3 vCPU-minutes."]}}